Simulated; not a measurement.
{"formula": "SrAgZn3", "space_group": "Cmcm", "property": "relaxed structure and formation energy", "method": {"name": "r²SCAN", "program": "dft", "known_error": "On alloys and other crystals with few anions or none in our tests, it missed measured formation enthalpies by 0.05 eV per atom and volumes by 1.5% on average. Its competing phases and elements may have used any of our builds. Put on one zero, their energies agreed within 0.13 meV per atom in nine of ten, but about one magnetic run in fifty ended in another state."}, "notes": ["A learned potential took the relaxation's first steps, and DFT finished it. No distortion of lower symmetry was looked for, except any that an order of spins or orbitals brings, so the crystal may be unstable against one.", "The hull is built from a list of measured and predicted phases of these elements, in the same method. Most of those were relaxed by a learned potential and then loosely by DFT, which in a few left the potential's cell as it was.", "In our tests the cohesive energies of 22 transition metals missed by 0.4 eV per atom on average, and a compound carries its elements' errors in proportion.", "The states at the Fermi level are averaged over about 0.1 eV.", "A label such as Zn1 counts that element's sites, in the structure's order.", "The formation energy is relative to fcc Sr (ferromagnetic in r²SCAN, unlike the real metal; the moments lower that metal by about 8 meV per Sr atom), fcc Ag and hcp Zn.", "Our list of phases has no other structure of this formula, so none was compared."], "structure": {"cell": {"a": 6.392, "b": 10.578, "c": 6.176}, "sites": [["Sr", "4c", 0, 0.2351, 0.25], ["Ag", "4c", 0, 0.8964, 0.25], ["Zn", "4c", 0, 0.647, 0.25], ["Zn", "8e", 0.2924, 0, 0]], "relaxed_in": "r²SCAN", "before_relaxation": {"source": "a calculated one from the Alexandria database", "space_group": "Cmcm", "cell": {"a": 6.399, "b": 10.803, "c": 6.278}, "sites": [["Sr", "4c", 0, 0.2373, 0.25], ["Ag", "4c", 0, 0.8937, 0.25], ["Zn", "4c", 0, 0.6482, 0.25], ["Zn", "8e", 0.2911, 0, 0]]}}, "values": {"formation_energy_eV_per_atom": -0.22, "energy_above_hull_meV_per_atom": 41, "cohesive_energy_eV_per_atom": 2.04, "band_gap_eV": 0.0, "states_at_fermi_level_per_eV_per_atom": 0.55, "unenhanced_sommerfeld_coefficient_mJ_per_K2_per_mol_of_atoms": 1.29, "density_g_per_cm3": 6.23, "volume_Å3_per_atom": 20.88, "magnetic_order": "none", "dimensions_of_bonding": 3, "is_polar": false, "nearest_neighbours_Å": {"Zn–Zn": 2.56, "Ag–Zn": 2.64, "Sr–Zn": 3.33}, "neighbours": {"Sr": "12 Zn (4 at 3.33, 4 at 3.46 and 4 at 3.47 Å) and 5 Ag (2 at 3.39, 1 at 3.58 and 2 at 3.62 Å)", "Ag": "5 Zn (1 at 2.64 and 4 at 2.66 Å) and 5 Sr (2 at 3.39, 1 at 3.58 and 2 at 3.62 Å)", "Zn1": "4 Zn at 2.56 Å, 1 Ag at 2.64 Å and 4 Sr at 3.33 Å", "Zn2": "5 Zn (2 at 2.56, 1 at 2.65 and 2 at 3.09 Å), 2 Ag at 2.66 Å and 4 Sr (2 at 3.46 and 2 at 3.47 Å)"}, "shortest_distances_of_other_pairs_Å": {"Ag–Ag": 3.79}, "lowest_mixture_of_other_formulas": [{"formula": "SrZn5", "space_group": "Pnma", "share_of_atoms": 0.523, "formation_energy_eV_per_atom": -0.26, "structure_is_from": "the Materials Project"}, {"formula": "SrAg2", "space_group": "Imma", "share_of_atoms": 0.3, "formation_energy_eV_per_atom": -0.287, "structure_is_from": "the Materials Project"}, {"formula": "Sr4Zn51", "space_group": "R-3", "share_of_atoms": 0.177, "formation_energy_eV_per_atom": -0.219, "structure_is_from": "the Materials Project"}], "energy_above_that_mixture_meV_per_atom": 41}, "notes_on_the_results": {"notes": ["The relaxed crystal is itself among the listed phases, one from Alexandria.", "No lower state came from starting with parallel spins."]}, "run_times": {"relaxation_and_ground_state": ["The learned potential PET-MAD, first guess at the structure, which DFT may not use (10 atoms): 13 s on 4 vCPUs (AMD EPYC).", "r²SCAN single point, 5 runs (10 atoms): from 10 s (144 k-points, light settings) to 31 s (448 k-points) on 4 vCPUs (AMD EPYC), summing to 1.7 min.", "r²SCAN relaxation, 2 runs (10 atoms): 12 s (180 k-points, 6 steps) and 14 s (448 k-points, 5 steps) on 16 vCPUs (AMD EPYC).", "r²SCAN single point with band energies (10 atoms, 240 k-points, bands at 179 k-points): 14 s on 16 vCPUs (AMD EPYC).", "Together these used 18 vCPU-minutes."]}}